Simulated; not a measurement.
{"formula": "Fe4OF7", "space_group": "P2_1", "property": "relaxed structure and formation energy", "method": {"name": "r²SCAN+U (U = 2.5 eV on Fe)", "program": "dft", "known_error": "On oxides and halides with a U in our tests, it missed measured formation enthalpies by 0.03 eV per atom and volumes by 1% on average. Its competing phases and elements may have used any of our builds. Put on one zero, their energies agreed within 0.13 meV per atom in nine of ten, but about one magnetic run in fifty ended in another state."}, "notes": ["A learned potential took the relaxation's first steps, and DFT finished it. No distortion of lower symmetry was looked for, except any that an order of spins or orbitals brings, so the crystal may be unstable against one.", "The hull is built from a list of measured and predicted phases of these elements, in the same method. Most of those were relaxed by a learned potential and then loosely by DFT, which in a few left the potential's cell as it was.", "The energies of the metals with a U, and of O₂, F₂ and Cl₂, each have a shift that is fitted to measured formation enthalpies.", "In our tests on fluorides of Cr and Co, the method favoured the metal's higher valence by about 0.2 eV per metal atom, which bears on the energy above the hull.", "A label such as Fe1 counts that element's sites, in the structure's order.", "The formation energy is relative to Fe's fitted energy, O₂'s fitted energy and F₂'s fitted energy.", "Its gap is called direct or indirect in the zone of the magnetic cell, which is twice as large as the crystal's primitive cell and folds its bands.", "In our tests on five chlorides and bromides, the gap in r²SCAN with a U was up to 1.5 eV too narrow. We have tested no fluoride, whose gap may be several eV too narrow.", "r²SCAN+U can choose the wrong magnetic order, or give one to a crystal that really has none."], "caution": "Some of these results are doubtful; see the notes after them.", "structure": {"cell": {"a": 5.709, "b": 4.702, "c": 10.786, "beta": 99.1}, "sites": [["Fe", "2a", 0.016, 0, 0.2552], ["Fe", "2a", 0.243, 0.4733, 0.4901], ["Fe", "2a", 0.2463, 0.9895, 0.9936], ["Fe", "2a", 0.4806, 0.4653, 0.2546], ["O", "2a", 0.2409, 0.2925, 0.3171], ["F", "2a", 0.0304, 0.7932, 0.4282], ["F", "2a", 0.0371, 0.6678, 0.9304], ["F", "2a", 0.2348, 0.1844, 0.8157], ["F", "2a", 0.2711, 0.6955, 0.6735], ["F", "2a", 0.2839, 0.78, 0.1695], ["F", "2a", 0.4657, 0.1933, 0.5855], ["F", "2a", 0.468, 0.2911, 0.0804]], "relaxed_in": "r²SCAN+U (U = 2.5 eV on Fe)", "before_relaxation": {"source": "a calculated one from the Alexandria database", "space_group": "P2_1", "cell": {"a": 5.803, "b": 4.801, "c": 10.871, "beta": 98.2}, "sites": [["Fe", "2a", 0.0112, 0, 0.2544], ["Fe", "2a", 0.2442, 0.4814, 0.4904], ["Fe", "2a", 0.2472, 0.9895, 0.9949], ["Fe", "2a", 0.4805, 0.4711, 0.2552], ["O", "2a", 0.2406, 0.2969, 0.3181], ["F", "2a", 0.0253, 0.7947, 0.4273], ["F", "2a", 0.0357, 0.6709, 0.9305], ["F", "2a", 0.241, 0.1843, 0.8174], ["F", "2a", 0.2747, 0.7007, 0.6734], ["F", "2a", 0.2816, 0.7799, 0.17], ["F", "2a", 0.4692, 0.1974, 0.5859], ["F", "2a", 0.4691, 0.2932, 0.0815]]}}, "values": {"formation_energy_eV_per_atom": -2.397, "energy_above_hull_meV_per_atom": 35, "band_gap_eV": 1.31, "gap_is_direct": true, "least_direct_gap_eV": 1.31, "density_g_per_cm3": 4.33, "volume_Å3_per_atom": 11.91, "magnetic_order": "antiferromagnetic", "kind_of_order_is_decided_in_this_method": true, "net_moment_μB_per_formula_unit": 0.0, "dimensions_of_bonding": 3, "is_polar": true, "nearest_neighbours_Å": {"Fe–O": 1.81, "Fe–F": 1.97}, "neighbours": {"Fe1 and Fe4": "1 O at 1.81 to 1.93 Å and 5 F at 1.97 to 2.17 Å [FeOF₅ octahedron, uneven bonds, angles 77 to 104°]", "Fe2": "5 F at 1.98 to 2.22 Å and 1 O at 2.05 Å [FeF₅O octahedron, uneven bonds, angles 76 to 109°]", "Fe3": "6 F at 1.98 to 2.14 Å [FeF₆ octahedron, angles 77 to 105°]", "O": "3 Fe (1 at 1.81, 1 at 1.93 and 1 at 2.05 Å)", "F1, F2, F6 and F7": "3 Fe at 1.98 to 2.22 Å", "F3": "3 Fe (2 at 2.12 and 1 at 2.16 Å)", "F4 and F5": "3 Fe at 1.97 to 2.22 Å"}, "shortest_distances_of_other_pairs_Å": {"Fe–Fe": 3.06}, "lowest_mixture_of_other_formulas": [{"formula": "FeF2", "space_group": "P4_2/mnm", "share_of_atoms": 0.75, "formation_energy_eV_per_atom": -2.537, "structure_is_from": "the Materials Project"}, {"formula": "Fe2O3", "space_group": "R-3c", "share_of_atoms": 0.139, "formation_energy_eV_per_atom": -1.703, "structure_is_from": "the Materials Project"}, {"formula": "FeF3", "space_group": "R-3c", "share_of_atoms": 0.111, "formation_energy_eV_per_atom": -2.638, "structure_is_from": "the Materials Project"}], "energy_above_that_mixture_meV_per_atom": 35}, "notes_on_the_results": {"notes": ["Through their 1 O and 5 F, Fe1, Fe2 and Fe4 each share edges with 2 Fe, and corners with 8 Fe (Fe–O/F–Fe 121 to 142°). Through its 6 F, Fe3 shares edges with 2 Fe, and corners with 8 Fe (Fe–F–Fe 124 to 137°).", "Another structure of this formula, one from the Materials Project in space group Cm, lies 4 meV per atom below the crystal, which counts as a tie, and has nearly the same volume.", "Occupations of the d shells' natural orbitals, out of 1 for each spin, with U = 2.5 eV on Fe: Fe1, majority 1.00 × 2, 0.99 × 2, 0.98 and minority 0.99, 0.12, 0.05, 0.04 × 2; Fe2, majority 1.00 × 3, 0.99, 0.98 and minority 0.99, 0.10, 0.06, 0.04, 0.03; Fe3, majority 1.00 × 4, 0.99 and minority 0.99, 0.10, 0.06, 0.03 × 2; Fe4, majority 1.00 × 2, 0.99 × 3 and minority 0.25, 0.17, 0.15 × 2, 0.05.", "The electrons with a U may settle in several states, and this is the lowest that a search found in this cell."]}, "run_times": {"relaxation_and_ground_state": ["The learned potential PET-OMat, first guess at the structure, which DFT may not use (24 atoms): 11 s on 4 vCPUs (AMD EPYC).", "r²SCAN+U single point, 15 runs (24 atoms): from 23 s (24 k-points, light settings) to 2.1 min (36 k-points, spin-polarised) on 4 vCPUs (Intel Xeon), summing to 17 min.", "r²SCAN+U single point, 56 runs (spin-polarised): from 9 s (24 atoms, 24 k-points, light settings) to 91 s (24 atoms, 168 k-points) on 16 vCPUs, summing to 23 min.", "r²SCAN+U search for the lowest filling of the orbitals (24 atoms, 8 k-points, spin-polarised, light settings): 13 min on 4 vCPUs (Intel Xeon).", "r²SCAN+U search for the lowest filling of the orbitals (48 atoms, 9 k-points, spin-polarised, light settings): 41 s on 16 vCPUs (Intel Xeon).", "r²SCAN+U relaxation, 4 runs (spin-polarised): from 49 s (24 atoms, 36 k-points, 9 steps) to 83 s (24 atoms, 36 k-points, 7 steps) on 16 vCPUs, summing to 4.3 min.", "r²SCAN+U single point with band energies, 2 runs (48 atoms, 84 k-points, spin-polarised): 94 s (bands at 57 k-points) and 3.8 min (bands at 48 k-points) on 16 vCPUs.", "Together these used 11 vCPU-hours."]}}